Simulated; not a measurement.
{"formula": "Ti2Ni2Pd2InAl", "space_group": "P-4m2", "property": "optical response and colour of a metal", "method": {"name": "r²SCAN", "program": "dft", "known_error": "In our tests on 21 metals, its reflectance near 633 nm missed the measured one by 4 percentage points in the median, but by 19 to 28 in copper, TiN and AuAl₂, and in an earlier test by 38 in VN."}, "notes": ["The spectrum is that of independent particles, without local fields or spin–orbit coupling. The free electrons' damping isn't calculated, but taken as 0.1 eV. The transitions between bands are smeared by 0.1 eV, and their lifetimes, which would smooth peaks and dips, are left out.", "A reflectance is a flat surface's at normal incidence, and the colour is that of its mirror reflection in daylight. They and ε are means over polarisations. The film is free-standing and has that mean ε, and the sunlight is AM1.5G. The sphere is far smaller than the wavelength, and a value for a range is a mean over photon energy. The dip is the lowest clear local minimum from 390 to 750 nm, and its place is only rough.", "The lowest plasmon is taken as the first energy at which ε₁ rises through zero with an ε₂ under 2, or under 5 if that zero is sharp. The strongest peak of energy loss can lie far higher. Over 8 eV ε₁ often grazes zero, so the plasmon can be many eV wide, and another zero could have counted. Its energy hasn't been tested against measurement."], "values": {"unscreened_plasma_energy_of_free_electrons_eV": 3.73, "least_unscreened_plasma_energy_over_polarisations_eV": 3.62, "polarisation_of_plasmon_and_onset": "none, as they are those of the mean ε", "lowest_plasmon_eV": 14.11, "interband_onset_eV": null, "reflectance_percent": {"450 nm": 49, "550 nm": 48, "633 nm": 47, "650 nm": 46}, "permittivity_at_633_nm": {"ε1": 6.7, "ε2": 17}, "dip_in_reflectance": {"wavelength_nm": 670, "reflectance_percent": 46}, "interband_ε2": {"0.5 eV": 56, "0.75 eV": 44, "1 eV": 29, "1.25 eV": 18, "1.5 eV": 17, "2 eV": 18, "3 eV": 17, "5 eV": 9.8}, "colour_CIELAB": {"L*": 75, "a*": 1, "b*": -2, "C*": 2}, "sunlight_absorbed_by_an_opaque_piece_percent": 46, "daylight_through_a_10_nm_film_percent": 25, "width_of_hyperbolic_range_eV": 0.0, "absorption_of_a_small_sphere_in_water_um2_per_um3": {"400 to 700 nm": 13, "700 to 1350 nm": 6.9}, "mean_interband_ε2_from_800_to_2500_nm": 30}, "structure": {"cell": {"a": 4.29, "c": 6.32}, "sites": [["Ti", "1a", 0, 0, 0], ["Ti", "1c", 0.5, 0.5, 0.5], ["Ni", "2g", 0, 0.5, 0.2699], ["Pd", "2g", 0, 0.5, 0.7299], ["In", "1b", 0.5, 0.5, 0], ["Al", "1d", 0, 0, 0.5]], "relaxed_in": "r²SCAN", "starting_structure": "a calculated one from the Open Quantum Materials Database"}, "ground_state": {"method": "r²SCAN", "program": "dft", "energy_above_hull_meV_per_atom": 61, "magnetic_order": "none"}, "notes_on_the_results": {"notes": ["The free electrons' plasma energy is 3.73 eV (3.6 across c and 3.9 along c). The mean ε₁ first rises through zero at 1.35 eV, but with an ε₂ of 18 that is too damped to count as a plasmon. The lowest zero that is sharp, or has little loss, is the plasmon at 14.11 eV.", "Up to 8 eV, the mean ε₂ of the transitions between bands has a local peak of 11 at 5.2 eV. It is already over 1 at 0.3 eV, the lowest energy that is looked at, so no onset is given. A clear window, in which it stays under 1 just above the plasmon, is looked for only where the plasmon lies under 5 eV.", "Between 0.5 and 5 eV, a small sphere of it in water absorbs with its most prominent peak at 4.42 eV, where its cross-section for each volume is 54 μm² per μm³ and ε is −0.92 + 7.7i for the polarisation that absorbs most. The sphere's plasmon needs ε₁ near −3.5 and a small ε₂.", "From 4.55 eV to 4.61 eV, ε₁ is negative for one polarisation and positive for another, and that is the widest of several such stretches. But to count as hyperbolic it has to be larger in size than ε₂ in both, and no such range is 0.05 eV wide. Within that stretch it comes nearest at 4.58 eV, where ε is 0.26 + 7.7i across c and −0.24 + 8.1i along c."]}, "run_times": {"this_property": ["r²SCAN single point with independent-particle optics (8 atoms, 490 k-points, 245-point k-mesh for the optics, 126 bands, k·p interpolation between the k-points): 50 s on 4 vCPUs (AMD EPYC)."]}}